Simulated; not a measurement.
{"material": "amorphous SiO₂/largely crystalline HfO₂ with an oxide layer of 75% Sn and 25% Li", "family": "dipole layers between amorphous silica and largely crystalline hafnia", "design": {"dopant": "Sn", "codopant": "Li", "share": 25}, "added_cations_1e14_per_cm2": {"Li": 1.81, "Sn": 5.44}, "method": "Learned potentials made this structure. NEP89 quenched the two films, and PET-MAD relaxed them, and then, with every mass set to 25 u, melted the middle of the stack at 5000 K, held it at 3200 K for 4.5 ps, cooled it to 1400 K in 9 ps and then to 100 K, and relaxed it. r²SCAN at 500 eV (PAW, Γ point, dipole correction) then relaxed it for up to 12 steps, towards 0.12 eV/Å. Atoms tagged 0 stayed where the potentials put them, and those tagged 2 moved as one body. The undoped stacks' and crystalline oxides' values were calculated beforehand in the DFT code, with the same PAW files. A threshold shift is the vacuum step of a blank, which is the same stack with a layer of HfO₂, less this stack's.", "check_against_measurements": "This method missed its check: for six elements, differences between mean shifts were 0.32 V off, where 0.25 was allowed and predicting no change gives 0.44. That supports a large change's direction, and not its size. The other quantities are unchecked. No measured shift was compared for Li. No measured shift was compared for Sn.", "limits": "There is no silicon channel, gate metal or fixed charge, and the layer was put at the interface by hand. The potentials have no explicit long-range electrostatics. PET-MAD's energies favour large dipoles more than r²SCAN's do, so it probably exaggerates differences between layers. The slab's free faces can set its gap. The melt's height is fixed by an assumed volume for each oxide, which the added thickness mostly repeats.", "note": "This is one small glass. Its step scatters from glass to glass by 0.6 to 1.2 V, depending on the layer, so only the mean of many is a prediction. A state's shares are as the DFT code divides it among the atoms, and another division would give other shares.", "zero_of_the_shifts": "The blank only adds HfO₂ to HfO₂, which should shift nothing, yet its vacuum step lies 0.26 ± 0.05 V from that of the stack with no layer, for an unknown cause. So the zero of these shifts is unsure by about that much, and those from the blank were mostly more negative than the measured ones.", "threshold_shift_of_all_cells_V": {"mean": -0.307, "standard_error": 0.076, "cells": 122, "mean_from_the_stack_with_no_layer": -0.059}, "r2SCAN": {"vacuum_step_hafnia_less_silica_eV": -2.097, "slab_gap_eV": 2.633, "highest_filled_state_shares": {"O": 0.96, "Si": 0.03, "Hf": 0.0, "Sn": 0.01, "Li": 0.0}, "lowest_empty_state_shares": {"O": 0.53, "Si": 0.03, "Hf": 0.03, "Sn": 0.41, "Li": 0.0}, "threshold_shift_V": -0.288, "largest_force_left_eV_per_angstrom": 0.096, "dopants": {"Li": {"effective_coordination_number": 2.92, "oxygen_bond_angstrom": 1.947, "share_of_its_oxygens_on_Si": 0.5, "share_of_its_oxygens_on_Hf": 0.83}, "Sn": {"effective_coordination_number": 4.78, "oxygen_bond_angstrom": 2.022, "share_of_its_oxygens_on_Si": 0.42, "share_of_its_oxygens_on_Hf": 0.58}}, "Si_O_Si_bridges": 39, "oxygens_on_one_Si": 18, "O_O_bonds": 0}, "structure_from_the_learned_potentials": {"cell_angstrom": [10.5, 10.5, 29.0], "elements": "O Si Si Si O O O Si O O O Si Si O Si O Si Si Si O Si O O Si O O O Si Si O O O O O Si O O Si O O Si O O O O Si O O Si O O O O Si O Si O O O Si Si O O Si O O O O O O O O Hf O O Hf O O O O Hf O O Hf Hf O Hf O O O Hf O Hf O O O O O Hf O Hf O O O Hf O O Hf O O Hf Hf O O Hf O O O O Hf Hf O O O O Hf O Hf O O Hf O O O Hf O O O Hf O Hf O O Hf Sn O O O O Sn O Li O O Sn Sn O O Sn Sn O O Li O O", "tags": "111000111110010001101110010110011100010110000011001010110000011100100001212122111212211222111112212121112212111121222211221111222212112222221121111111111111111111111", "positions_angstrom": [[6.841, 3.668, 17.306], [4.441, 4.022, 11.646], [6.651, 7.009, 9.322], [1.159, 3.825, 6.144], [6.919, 7.622, 6.16], [6.469, 1.469, 6.381], [10.461, 4.254, 10.139], [7.399, 4.376, 10.871], [4.154, 9.354, 19.246], [7.902, 0.602, 11.22], [4.474, 9.54, 11.413], [8.874, 3.632, 6.47], [10.361, 4.846, 8.645], [6.116, 9.869, 14.871], [3.841, 4.795, 5.948], [1.033, 4.197, 7.731], [7.846, 0.888, 7.059], [7.129, 1.332, 9.997], [4.152, 0.107, 10.216], [4.77, 3.497, 5.549], [5.468, 8.363, 11.978], [10.495, 0.904, 10.591], [4.261, 1.004, 15.568], [8.081, 8.376, 7.044], [1.217, 0.791, 8.381], [6.844, 8.964, 12.595], [1.856, 8.238, 7.562], [5.263, 10.344, 16.121], [0.783, 10.314, 9.633], [8.982, 2.022, 6.763], [10.392, 9.069, 9.014], [7.408, 5.644, 9.824], [9.808, 9.402, 12.056], [1.497, 8.384, 13.236], [2.26, 1.358, 7.278], [3.602, 4.779, 7.547], [3.718, 9.927, 8.772], [9.419, 0.45, 11.761], [2.317, 4.683, 5.356], [7.462, 2.927, 10.117], [6.881, 3.635, 15.572], [7.567, 8.204, 8.603], [1.594, 2.268, 6.13], [10.159, 4.002, 5.518], [4.715, 6.122, 5.626], [6.066, 3.047, 6.432], [3.703, 5.105, 12.57], [5.525, 1.005, 10.04], [0.318, 7.854, 8.037], [0.245, 6.421, 8.811], [1.563, 9.33, 10.745], [8.157, 9.908, 6.503], [1.869, 9.159, 15.94], [4.162, 3.597, 8.49], [8.498, 4.609, 12.026], [7.317, 9.08, 14.144], [7.372, 3.883, 5.908], [3.384, 2.216, 8.091], [7.768, 0.681, 8.644], [3.17, 9.232, 7.395], [5.41, 7.195, 6.636], [3.994, 3.943, 10.069], [5.87, 7.537, 10.633], [0.665, 8.495, 11.851], [5.585, 6.609, 8.151], [2.811, 0.039, 6.502], [2.861, 1.067, 10.571], [9.612, 7.793, 6.916], [8.996, 4.578, 7.792], [4.389, 8.449, 6.704], [5.712, 3.369, 8.004], [4.37, 9.091, 16.562], [4.173, 0.037, 23.216], [4.842, 7.46, 13.202], [5.645, 0.038, 21.831], [5.772, 0.144, 19.331], [2.88, 8.794, 23.588], [8.165, 7.036, 21.636], [6.988, 8.961, 19.928], [9.81, 0.502, 18.326], [2.616, 0.2, 19.485], [8.168, 3.537, 21.637], [1.592, 3.692, 17.986], [4.173, 3.537, 23.218], [6.757, 5.29, 22.122], [5.403, 4.144, 15.034], [4.341, 5.882, 14.296], [5.64, 7.038, 21.828], [0.074, 1.787, 23.639], [0.073, 8.788, 23.641], [2.249, 0.703, 15.4], [0.053, 5.392, 16.509], [8.734, 6.4, 15.794], [9.542, 3.358, 18.693], [6.971, 1.71, 19.964], [2.919, 0.038, 21.63], [5.321, 8.786, 23.644], [4.455, 4.323, 18.728], [9.425, 3.537, 23.219], [1.093, 3.714, 12.821], [1.506, 5.292, 22.117], [7.561, 6.376, 17.435], [2.366, 5.901, 14.895], [9.838, 2.957, 15.777], [1.51, 1.789, 22.115], [0.389, 7.04, 21.826], [2.055, 7.023, 17.87], [6.76, 1.787, 22.124], [1.206, 9.251, 19.365], [1.575, 1.854, 20.028], [0.424, 9.532, 17.472], [0.708, 5.717, 18.428], [5.645, 3.538, 21.831], [7.092, 5.208, 19.908], [1.509, 8.79, 22.114], [0.394, 0.039, 21.825], [0.071, 5.289, 23.641], [5.318, 5.289, 23.644], [7.617, 7.61, 14.736], [7.763, 3.408, 19.331], [9.423, 7.038, 23.218], [8.171, 0.031, 21.638], [1.737, 5.114, 20.047], [5.498, 7.007, 18.811], [4.605, 6.4, 16.361], [0.27, 2.176, 17.516], [2.917, 3.54, 21.634], [9.428, 0.035, 23.217], [8.131, 5.29, 23.592], [8.134, 1.79, 23.593], [3.899, 7.793, 17.893], [2.877, 5.294, 23.587], [6.141, 0.275, 17.43], [7.91, 4.76, 15.128], [6.758, 8.788, 22.121], [2.913, 7.047, 21.632], [0.392, 3.54, 21.826], [2.881, 1.79, 23.587], [4.17, 7.04, 23.216], [5.321, 1.787, 23.644], [2.915, 3.465, 19.503], [0.118, 0.588, 15.935], [8.131, 8.787, 23.594], [7.698, 7.106, 19.412], [9.066, 1.351, 14.782], [6.012, 4.338, 11.722], [9.634, 6.845, 19.031], [1.919, 0.682, 17.606], [1.976, 0.68, 13.479], [10.364, 5.164, 11.927], [4.205, 1.52, 19.447], [9.509, 0.111, 20.166], [1.944, 2.704, 15.509], [9.696, 1.547, 12.926], [0.852, 4.266, 14.969], [5.702, 5.367, 17.656], [0.253, 7.0, 11.408], [10.351, 5.85, 14.018], [1.146, 7.538, 14.947], [2.142, 2.033, 12.142], [4.057, 2.627, 12.43], [8.607, 9.991, 14.413], [4.947, 2.254, 14.212], [10.109, 7.991, 16.242], [7.196, 2.144, 15.034]]}, "structure_after_r2SCAN": {"cell_angstrom": [10.5, 10.5, 29.0], "elements": "O Si Si Si O O O Si O O O Si Si O Si O Si Si Si O Si O O Si O O O Si Si O O O O O Si O O Si O O Si O O O O Si O O Si O O O O Si O Si O O O Si Si O O Si O O O O O O O O Hf O O Hf O O O O Hf O O Hf Hf O Hf O O O Hf O Hf O O O O O Hf O Hf O O O Hf O O Hf O O Hf Hf O O Hf O O O O Hf Hf O O O O Hf O Hf O O Hf O O O Hf O O O Hf O Hf O O Hf Sn O O O O Sn O Li O O Sn Sn O O Sn Sn O O Li O O", "tags": "111000111110010001101110010110011100010110000011001010110000011100100001212122111212211222111112212121112212111121222211221111222212112222221121111111111111111111111", "positions_angstrom": [[6.75, 3.868, 17.103], [4.376, 4.083, 11.599], [6.637, 7.021, 9.309], [1.159, 3.825, 6.144], [6.919, 7.622, 6.16], [6.469, 1.469, 6.381], [10.459, 4.253, 10.135], [7.354, 4.388, 10.86], [4.102, 9.623, 18.888], [7.923, 0.647, 11.202], [4.426, 9.604, 11.382], [8.874, 3.632, 6.47], [10.361, 4.846, 8.645], [6.005, 10.133, 14.489], [3.841, 4.795, 5.948], [1.033, 4.197, 7.731], [7.846, 0.888, 7.059], [7.128, 1.357, 9.981], [4.136, 0.166, 10.182], [4.77, 3.497, 5.549], [5.423, 8.418, 11.873], [10.535, 0.953, 10.574], [4.127, 1.151, 15.352], [8.081, 8.376, 7.044], [1.217, 0.791, 8.381], [6.852, 8.994, 12.373], [1.856, 8.238, 7.562], [5.194, 10.517, 15.802], [0.782, 10.32, 9.615], [8.982, 2.022, 6.763], [10.392, 9.069, 9.014], [7.386, 5.666, 9.831], [9.853, 9.486, 12.055], [1.528, 8.392, 13.196], [2.26, 1.358, 7.278], [3.602, 4.779, 7.547], [3.718, 9.927, 8.772], [9.437, 0.524, 11.74], [2.317, 4.683, 5.356], [7.453, 2.951, 10.096], [6.78, 3.794, 15.382], [7.567, 8.204, 8.603], [1.594, 2.268, 6.13], [10.159, 4.002, 5.518], [4.715, 6.122, 5.626], [6.066, 3.047, 6.432], [3.651, 5.249, 12.415], [5.526, 1.041, 10.024], [0.318, 7.854, 8.037], [0.245, 6.421, 8.811], [1.588, 9.369, 10.717], [8.157, 9.908, 6.503], [1.818, 9.283, 15.853], [4.162, 3.597, 8.49], [8.457, 4.653, 12.0], [7.237, 9.257, 13.918], [7.372, 3.883, 5.908], [3.384, 2.216, 8.091], [7.768, 0.681, 8.644], [3.17, 9.232, 7.395], [5.41, 7.195, 6.636], [3.948, 3.973, 10.037], [5.77, 7.542, 10.56], [0.685, 8.553, 11.825], [5.585, 6.609, 8.151], [2.811, 0.039, 6.502], [2.861, 1.138, 10.513], [9.612, 7.793, 6.916], [8.996, 4.578, 7.792], [4.389, 8.449, 6.704], [5.712, 3.369, 8.004], [4.391, 9.195, 16.221], [4.058, 0.309, 22.907], [4.817, 7.567, 13.132], [5.53, 0.31, 21.522], [5.714, 0.413, 18.989], [2.766, 9.067, 23.28], [8.051, 7.308, 21.328], [6.912, 9.252, 19.619], [9.737, 0.645, 18.154], [2.566, 0.432, 19.229], [8.054, 3.809, 21.329], [1.52, 3.937, 17.697], [4.058, 3.81, 22.91], [6.642, 5.562, 21.814], [5.294, 4.252, 14.833], [4.259, 5.983, 14.152], [5.526, 7.311, 21.52], [-0.041, 2.059, 23.33], [-0.041, 9.061, 23.333], [2.128, 0.784, 15.194], [-0.044, 5.587, 16.302], [8.654, 6.562, 15.511], [9.497, 3.572, 18.491], [6.882, 1.975, 19.66], [2.805, 0.31, 21.322], [5.206, 9.058, 23.335], [4.379, 4.628, 18.538], [9.31, 3.809, 22.91], [1.043, 3.827, 12.726], [1.392, 5.564, 21.808], [7.531, 6.544, 17.202], [2.282, 5.942, 14.769], [9.739, 3.115, 15.654], [1.396, 2.062, 21.807], [0.274, 7.313, 21.517], [1.939, 7.242, 17.535], [6.646, 2.06, 21.815], [1.202, 9.425, 19.25], [1.468, 2.106, 19.697], [0.327, 9.643, 17.347], [0.594, 5.976, 18.178], [5.53, 3.811, 21.523], [7.024, 5.486, 19.616], [1.394, 9.062, 21.806], [0.279, 0.311, 21.517], [-0.043, 5.561, 23.333], [5.204, 5.561, 23.336], [7.486, 7.822, 14.608], [7.716, 3.665, 19.089], [9.308, 7.31, 22.91], [8.056, 0.304, 21.33], [1.638, 5.373, 19.752], [5.461, 7.31, 18.536], [4.521, 6.534, 16.181], [0.24, 2.326, 17.351], [2.803, 3.812, 21.326], [9.313, 0.308, 22.909], [8.017, 5.562, 23.284], [8.019, 2.062, 23.285], [3.829, 8.01, 17.609], [2.763, 5.566, 23.279], [6.088, 0.47, 17.093], [7.784, 4.927, 14.91], [6.644, 9.06, 21.813], [2.799, 7.319, 21.324], [0.278, 3.812, 21.518], [2.767, 2.063, 23.279], [4.055, 7.312, 22.908], [5.207, 2.06, 23.336], [2.828, 3.717, 19.209], [0.009, 0.7, 15.781], [8.017, 9.059, 23.286], [7.632, 7.406, 19.128], [8.982, 1.507, 14.664], [5.962, 4.314, 11.703], [9.586, 7.25, 18.726], [1.818, 0.817, 17.39], [1.838, 0.739, 13.29], [10.3, 5.264, 11.85], [4.128, 1.78, 19.144], [9.388, 0.344, 19.942], [1.798, 2.77, 15.375], [9.69, 1.69, 12.841], [0.774, 4.37, 14.834], [5.684, 5.603, 17.49], [0.215, 7.093, 11.338], [10.25, 5.954, 13.878], [1.123, 7.607, 14.92], [2.009, 2.128, 11.988], [3.901, 2.74, 12.411], [8.512, 10.172, 14.212], [4.834, 2.4, 14.075], [10.008, 8.166, 16.024], [7.12, 2.301, 14.88]]}, "run_times": ["melt and quench of 2 cells with the learned potential PET-MAD, 64 runs (165 atoms): 2,043 to 7,352 s each on 4 vCPUs (AMD EPYC, Intel Xeon).", "r²SCAN relaxation, 126 runs (165 atoms): 115 to 735 s each on 16 vCPUs (AMD EPYC, Intel Xeon).", "HSE06 single point, 3 runs (165 atoms): 440 to 572 s each on 16 vCPUs (AMD EPYC)."]}